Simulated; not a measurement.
{"formula": "Cs2Te2", "space_group": "Pbam", "property": "point defect", "of": {"defect": "N on Te's site"}, "method": {"name": "HSE06 supercell at one k-point, with the atoms held where r²SCAN+rVV10 left them after a search in PBEsol, and corrected for its size", "program": "VASP 6.6.1, with our DFT code for the band gap and the permittivities, and pydefect 0.10.1 for the correction", "known_error": "Only two deep acceptors' levels were checked, which were 0.06 and 0.13 eV deeper than measured."}, "notes": ["Charges from +1 to −1 were calculated, in a supercell of 48 atoms whose images lie 12.1 Å apart. There, at one mean-value k-point, away from Γ, VASP relaxed twelve defect structures with PBEsol, and then, with r²SCAN+rVV10, the best at each charge that the defect held. A relaxation stops, often at its first step in the second functional, once it is predicted to gain under 4 meV more in the first or 8 meV in the second, and that gain is counted. One that runs out of steps may have up to 50 meV left. The size correction (after Kumagai and Oba) uses a static permittivity of 6.8 to 9.4 by axis.", "The remaining notes are on the crystal's structure and ground state.", "The gap in r²SCAN+rVV10 is typically 20 to 30% too narrow, by our tests."], "caution": "Some of these results are doubtful; see the notes after them.", "values": {"host_band_gap_eV": 1.83, "stable_charges": [1, 0, -1], "transition_levels": [{"charges": "+1/0", "above_valence_band_eV": 0.28, "below_conduction_band_eV": 1.55}, {"charges": "0/-1", "above_valence_band_eV": 1.25, "below_conduction_band_eV": 0.58}]}, "structure": {"cell": {"a": 6.075, "b": 11.538, "c": 4.993}, "sites": [["Cs", "4g", 0.1645, 0.1379, 0], ["Te", "4h", 0.1374, 0.4024, 0.5]], "relaxed_in": "r²SCAN+rVV10", "starting_structure": "a calculated one from the Materials Project"}, "ground_state": {"method": "r²SCAN+rVV10", "program": "our DFT code", "energy_above_hull_meV_per_atom": 0, "magnetic_order": "none"}, "notes_on_the_results": {"notes": ["VASP then ran HSE06 on three of the defect's structures and on the perfect cell, with the atoms held. Those are the states that were stable in r²SCAN or might become so, and the hybrid hasn't tested any other charge. The valence-band top is the perfect cell's highest level, moved by r²SCAN's step from its k-point to the true top, and the gap of 1.8 eV is HSE06's by our DFT code. These values leave out spin–orbit coupling, which narrows the ground state's gap by 0.06 eV.", "As the Fermi level rises through the gap, the defect's charge goes from +1 to 0, then −1. (+1/0) lies 0.28 eV above the valence-band top and 1.55 eV below the conduction-band bottom. (0/−1) lies 1.25 eV above the valence-band top and 0.58 eV below the conduction-band bottom.", "Counting from the valence-band top, the study from r²SCAN+rVV10's energies, in the same gap, has (+1/0) at 0.36 eV; (0/−1) at 1.22 eV.", "At a charge of −1, it has 2 Te at 2.10 Å, where Te had 1 Te at 2.80 Å, and lies 2.0 Å off the site, and one Te atom has moved 2.4 Å towards the defect's site. At a charge of 0, with one unpaired electron and 73% of the atoms' spin on one N, it has 2 Te at 2.04 to 2.09 Å, where Te had 1 Te at 2.80 Å, and lies 2.2 Å off the site, and one Te atom has moved 2.7 Å towards the defect's site. At a charge of +1, with two unpaired electrons and 63% of the atoms' spin on one N, it has 2 Te at 1.99 to 2.22 Å, where Te had 1 Te at 2.80 Å, and lies 2.2 Å off the site, and one Te atom has moved 2.7 Å towards the defect's site.", "Each charge's spin was chosen at a k-point that splits degenerate levels, and in PBEsol unless another came close there, so a higher one may be the true one. At a charge of −1, 0 and +1 it has moved so far that it is really an interstitial beside a vacancy. Only the nearest neighbours are listed, so longer bonds may be left out.", "In the study in r²SCAN, the last electron at a charge of −1 is bound hardly more deeply, if at all, than one that traps itself in the perfect crystal, which gains 0.54 eV with its self-interaction avoided. So it may belong or pass to the host, and that charge may not be stable.", "The remaining notes are on the crystal's structure and ground state.", "Only estimates put some other structures of this formula higher, so one may still be lower. They rest on stored DFT results in our DFT code's r²SCAN and VASP's r²SCAN, shifted by a fit to the scale of our DFT code's r²SCAN+rVV10. Only the shift depends on structures that a learned potential relaxed."]}, "run_times": {"this_property": ["Our DFT code, r²SCAN single point, 2 runs (8 atoms): 5 s (24 k-points) and 7 s (120 k-points) on 4 vCPUs (AMD EPYC 9R45).", "Our DFT code, r²SCAN single point with band energies, 4 runs (8 atoms): from 5 s (24 k-points, bands at 17 k-points) to 22 s (24 k-points, bands at 71 k-points) on 4 vCPUs, summing to 65 s.", "Our DFT code, HSE06 single point with band energies (8 atoms, 64 k-points, bands at 3 k-points): 1.8 min on 32 vCPUs (AMD EPYC).", "Our DFT code, r²SCAN DFPT Γ-point phonons, permittivity and Born charges with their ground state (8 atoms, 64 k-points, further k-points of its own for the field's response): 3.8 min on 4 vCPUs (Intel Xeon 6975P-C).", "pydefect, finite-size charge corrections, 12 runs: 2 to 3 s each on 4 vCPUs, summing to 26 s.", "Its runs, timed or not, include those on the perfect crystal, and the semilocal search for the defect's structures."]}}